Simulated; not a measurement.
{"material": "amorphous SiO₂/largely crystalline HfO₂ with an oxide layer of 75% Zr and 25% Al", "family": "dipole layers between amorphous silica and largely crystalline hafnia", "design": {"dopant": "Zr", "codopant": "Al", "share": 25}, "added_cations_1e14_per_cm2": {"Al": 1.81, "Zr": 5.44}, "method": "Learned potentials made this structure. NEP89 quenched the two films, and PET-MAD relaxed them, and then, with every mass set to 25 u, melted the middle of the stack at 5000 K, held it at 3200 K for 4.5 ps, cooled it to 1400 K in 9 ps and then to 100 K, and relaxed it. r²SCAN at 500 eV (PAW, Γ point, dipole correction) then relaxed it for up to 12 steps, towards 0.12 eV/Å. Atoms tagged 0 stayed where the potentials put them, and those tagged 2 moved as one body. The undoped stacks' and crystalline oxides' values were calculated beforehand in the DFT code, with the same PAW files. A threshold shift is the vacuum step of a blank, which is the same stack with a layer of HfO₂, less this stack's.", "check_against_measurements": "This method missed its check: for six elements, differences between mean shifts were 0.32 V off, where 0.25 was allowed and predicting no change gives 0.44. That supports a large change's direction, and not its size. The other quantities are unchecked. Measured with Al alone, in other stacks: +40 mV for each 10¹⁴/cm² (Suarez-Segovia et al., IEEE Electron Device Letters), and +0.12 V for 0.56 nm of its oxide (Zheng et al., IEEE Transactions on Electron Devices, 2022). No measured shift was compared for Zr.", "limits": "There is no silicon channel, gate metal or fixed charge, and the layer was put at the interface by hand. The potentials have no explicit long-range electrostatics. PET-MAD's energies favour large dipoles more than r²SCAN's do, so it probably exaggerates differences between layers. The slab's free faces can set its gap. The melt's height is fixed by an assumed volume for each oxide, which the added thickness mostly repeats.", "note": "This is one small glass. Its step scatters from glass to glass by 0.6 to 1.2 V, depending on the layer, so only the mean of many is a prediction. A state's shares are as the DFT code divides it among the atoms, and another division would give other shares.", "zero_of_the_shifts": "The blank only adds HfO₂ to HfO₂, which should shift nothing, yet its vacuum step lies 0.26 ± 0.05 V from that of the stack with no layer, for an unknown cause. So the zero of these shifts is unsure by about that much, and those from the blank were mostly more negative than the measured ones. This layer's mean shift is negative from the blank and positive from the stack with no layer, so the calculation doesn't show which way it moves a threshold.", "threshold_shift_of_all_cells_V": {"mean": -0.049, "standard_error": 0.066, "cells": 128, "mean_from_the_stack_with_no_layer": 0.216}, "r2SCAN": {"vacuum_step_hafnia_less_silica_eV": -2.254, "slab_gap_eV": 3.944, "highest_filled_state_shares": {"O": 0.95, "Si": 0.01, "Hf": 0.02, "Al": 0.01, "Zr": 0.01}, "lowest_empty_state_shares": {"O": 0.38, "Si": 0.0, "Hf": 0.61, "Al": 0.0, "Zr": 0.0}, "threshold_shift_V": 1.164, "largest_force_left_eV_per_angstrom": 0.096, "dopants": {"Al": {"effective_coordination_number": 3.95, "oxygen_bond_angstrom": 1.763, "share_of_its_oxygens_on_Si": 0.38, "share_of_its_oxygens_on_Hf": 0.62}, "Zr": {"effective_coordination_number": 4.6, "oxygen_bond_angstrom": 2.033, "share_of_its_oxygens_on_Si": 0.25, "share_of_its_oxygens_on_Hf": 0.55}}, "Si_O_Si_bridges": 43, "oxygens_on_one_Si": 10, "O_O_bonds": 0}, "structure_from_the_learned_potentials": {"cell_angstrom": [10.5, 10.5, 29.0], "elements": "O O O Si O O Si Si O O O O O O Si O O Si Si O O O Si O O Si Si Si Si O O O Si Si O O O O O O O O O Si O Si O O O O O O Si Si Si O Si O Si O Si O O Si O Si Si O O O O O O O Hf Hf O O O Hf O O O Hf O Hf Hf O O O O Hf O Hf O O Hf O Hf O Hf O O Hf O Hf O O O O O O Hf O O O O Hf Hf Hf O O O O O Hf O Hf O O O Hf Hf Hf O O Hf O Hf O O O O O Al O Zr O O Zr O O O O Zr O Al O Zr Zr O Zr O O O O O", "tags": "01010100010011000111100111110000001010000111001100110011100000001111001121211112211112222111111121111222212212222111221122211112121121122122112111111111111111111111111", "positions_angstrom": [[1.491, 1.993, 8.77], [2.285, 3.8, 10.475], [9.067, 2.102, 5.264], [6.143, 9.548, 10.8], [9.126, 8.83, 7.422], [2.728, 5.58, 12.218], [10.117, 4.784, 8.146], [3.852, 3.66, 6.433], [1.049, 8.034, 7.488], [4.98, 8.698, 10.057], [8.272, 7.332, 5.421], [5.706, 0.946, 7.991], [7.413, 2.023, 9.836], [0.219, 10.218, 8.769], [5.2, 6.271, 7.048], [8.322, 10.027, 5.226], [3.523, 3.583, 7.993], [0.628, 0.929, 9.744], [1.963, 4.13, 12.033], [0.387, 4.496, 12.188], [9.338, 8.786, 12.335], [2.605, 4.09, 5.521], [10.39, 8.672, 8.424], [1.435, 0.19, 10.941], [9.192, 6.331, 11.668], [8.415, 2.134, 11.124], [7.489, 1.791, 14.091], [9.624, 4.811, 11.264], [1.323, 4.971, 5.895], [8.034, 4.657, 5.618], [4.728, 7.453, 6.042], [4.507, 6.543, 8.495], [7.152, 0.854, 8.742], [3.943, 8.838, 6.338], [2.746, 7.37, 10.097], [4.949, 4.838, 6.343], [10.094, 4.8, 9.722], [9.481, 3.463, 7.442], [6.614, 1.457, 5.545], [8.233, 0.871, 7.523], [0.058, 4.29, 5.156], [7.236, 9.946, 9.623], [2.194, 3.052, 13.187], [3.947, 7.904, 9.144], [1.112, 4.947, 7.523], [1.286, 8.006, 5.876], [9.862, 1.646, 10.518], [3.822, 1.814, 10.028], [4.82, 10.1, 5.911], [6.773, 6.34, 7.309], [8.47, 3.729, 11.482], [10.079, 7.878, 9.778], [9.26, 3.594, 5.825], [5.319, 1.043, 6.401], [2.814, 2.833, 9.276], [3.473, 8.13, 12.522], [4.488, 1.596, 11.502], [9.29, 6.03, 7.506], [9.034, 8.709, 5.797], [0.013, 8.662, 5.148], [8.076, 6.075, 6.425], [2.578, 8.879, 5.487], [1.52, 6.485, 5.398], [8.101, 0.973, 5.9], [8.853, 1.802, 14.967], [2.562, 7.074, 11.678], [10.014, 7.713, 11.366], [1.059, 7.686, 11.968], [3.565, 8.89, 7.917], [4.25, 2.17, 6.005], [5.652, 0.503, 11.273], [7.939, 1.42, 12.526], [6.919, 5.468, 23.146], [5.501, 2.259, 17.1], [4.207, 5.705, 23.246], [4.393, 6.033, 19.495], [8.109, 4.122, 16.666], [1.917, 8.725, 17.239], [0.169, 7.759, 19.718], [4.323, 1.802, 23.285], [8.231, 0.354, 23.288], [0.329, 7.994, 15.001], [2.704, 3.151, 17.012], [1.975, 8.622, 19.312], [5.47, 5.91, 16.539], [6.988, 7.396, 22.459], [1.425, 3.661, 21.676], [5.285, 7.418, 23.679], [0.004, 3.586, 23.265], [0.767, 1.399, 16.192], [3.272, 5.567, 17.83], [7.524, 5.951, 16.262], [8.111, 1.559, 17.951], [7.892, 10.252, 17.005], [8.486, 1.239, 20.812], [9.094, 6.114, 14.891], [9.581, 9.176, 23.081], [2.318, 4.069, 19.958], [1.548, 4.238, 18.199], [4.143, 3.606, 14.927], [4.514, 4.085, 16.852], [8.047, 8.154, 23.852], [8.334, 6.278, 21.315], [9.197, 5.205, 22.839], [5.714, 2.052, 21.852], [9.916, 1.134, 19.303], [2.737, 2.212, 22.204], [4.917, 5.492, 21.431], [1.135, 10.477, 19.725], [2.353, 5.118, 22.683], [3.002, 0.094, 23.445], [8.506, 9.109, 21.37], [6.409, 3.974, 21.697], [8.998, 9.608, 15.49], [3.246, 9.541, 20.997], [0.558, 3.918, 15.551], [10.28, 6.865, 23.325], [4.196, 9.032, 22.915], [5.687, 9.083, 19.176], [6.425, 2.34, 18.91], [4.654, 3.753, 23.76], [5.515, 0.113, 23.405], [8.042, 3.392, 22.744], [10.481, 2.842, 18.402], [6.128, 7.116, 19.611], [8.714, 7.497, 19.61], [5.81, 10.032, 17.274], [9.408, 1.897, 22.622], [5.114, 4.068, 18.923], [0.229, 0.448, 23.233], [2.657, 6.907, 20.318], [2.334, 2.294, 15.083], [6.851, 0.212, 21.78], [9.619, 2.849, 16.405], [9.856, 10.24, 17.791], [2.9, 7.446, 23.141], [1.71, 0.316, 21.712], [6.636, 0.658, 15.017], [1.316, 6.923, 21.934], [5.821, 8.866, 21.512], [0.37, 1.94, 21.091], [0.12, 5.241, 21.314], [0.858, 8.892, 22.048], [3.588, 0.867, 15.537], [5.2, 0.775, 16.076], [5.964, 0.551, 19.827], [2.202, 9.919, 12.566], [4.019, 8.085, 18.528], [3.566, 0.759, 12.564], [5.451, 7.6, 13.535], [7.683, 9.114, 18.741], [5.444, 5.689, 13.377], [0.544, 5.811, 17.551], [4.905, 3.007, 12.112], [3.574, 7.39, 16.474], [6.484, 8.64, 12.106], [5.264, 3.93, 13.545], [8.353, 6.736, 17.831], [8.947, 8.072, 14.178], [0.56, 5.989, 15.618], [4.458, 8.388, 15.107], [0.592, 9.871, 16.029], [7.356, 3.64, 20.066], [7.082, 7.629, 14.861], [2.499, 6.268, 15.321], [6.74, 3.199, 14.141], [1.318, 10.446, 14.193]]}, "structure_after_r2SCAN": {"cell_angstrom": [10.5, 10.5, 29.0], "elements": "O O O Si O O Si Si O O O O O O Si O O Si Si O O O Si O O Si Si Si Si O O O Si Si O O O O O O O O O Si O Si O O O O O O Si Si Si O Si O Si O Si O O Si O Si Si O O O O O O O Hf Hf O O O Hf O O O Hf O Hf Hf O O O O Hf O Hf O O Hf O Hf O Hf O O Hf O Hf O O O O O O Hf O O O O Hf Hf Hf O O O O O Hf O Hf O O O Hf Hf Hf O O Hf O Hf O O O O O Al O Zr O O Zr O O O O Zr O Al O Zr Zr O Zr O O O O O", "tags": "01010100010011000111100111110000001010000111001100110011100000001111001121211112211112222111111121111222212212222111221122211112121121122122112111111111111111111111111", "positions_angstrom": [[1.491, 1.993, 8.77], [2.259, 3.946, 10.371], [9.067, 2.102, 5.264], [6.172, 9.624, 10.702], [9.126, 8.83, 7.422], [2.819, 5.734, 12.135], [10.117, 4.784, 8.146], [3.852, 3.66, 6.433], [1.049, 8.034, 7.488], [5.047, 8.667, 10.045], [8.272, 7.332, 5.421], [5.706, 0.946, 7.991], [7.456, 2.065, 9.78], [0.244, 10.183, 8.883], [5.2, 6.271, 7.048], [8.322, 10.027, 5.226], [3.523, 3.583, 7.993], [0.669, 0.944, 9.782], [1.998, 4.328, 11.919], [0.423, 4.677, 12.157], [9.412, 9.015, 12.023], [2.605, 4.09, 5.521], [10.39, 8.672, 8.424], [1.474, 0.295, 11.057], [9.116, 6.414, 11.617], [8.473, 2.232, 11.034], [7.723, 2.319, 13.918], [9.633, 4.923, 11.236], [1.323, 4.971, 5.895], [8.034, 4.657, 5.618], [4.728, 7.453, 6.042], [4.507, 6.543, 8.495], [7.152, 0.854, 8.742], [3.943, 8.838, 6.338], [2.717, 7.501, 10.068], [4.949, 4.838, 6.343], [10.136, 4.837, 9.714], [9.481, 3.463, 7.442], [6.614, 1.457, 5.545], [8.233, 0.871, 7.523], [0.058, 4.29, 5.156], [7.296, 9.943, 9.563], [2.331, 3.253, 13.035], [3.966, 7.919, 9.134], [1.112, 4.947, 7.523], [1.286, 8.006, 5.876], [9.914, 1.717, 10.491], [3.773, 1.895, 10.034], [4.82, 10.1, 5.911], [6.773, 6.34, 7.309], [8.502, 3.815, 11.408], [10.136, 7.766, 9.704], [9.26, 3.594, 5.825], [5.319, 1.043, 6.401], [2.779, 2.89, 9.255], [3.433, 8.364, 12.456], [4.567, 1.718, 11.433], [9.29, 6.03, 7.506], [9.034, 8.709, 5.797], [0.013, 8.662, 5.148], [8.076, 6.075, 6.425], [2.578, 8.879, 5.487], [1.52, 6.485, 5.398], [8.101, 0.973, 5.9], [9.155, 2.57, 14.639], [2.566, 7.243, 11.651], [10.018, 7.73, 11.288], [0.999, 7.577, 11.989], [3.565, 8.89, 7.917], [4.25, 2.17, 6.005], [5.68, 0.604, 11.076], [8.022, 1.571, 12.469], [7.408, 6.44, 22.757], [5.797, 3.058, 16.791], [4.696, 6.677, 22.857], [4.688, 6.831, 19.11], [8.225, 4.847, 16.517], [2.103, 9.492, 16.905], [0.667, 8.609, 19.441], [4.813, 2.774, 22.896], [8.72, 1.326, 22.899], [0.626, 8.862, 14.467], [2.907, 3.944, 16.814], [2.371, 9.553, 18.944], [5.725, 6.608, 16.139], [7.478, 8.368, 22.07], [1.914, 4.633, 21.287], [5.774, 8.39, 23.29], [0.494, 4.558, 22.876], [0.816, 2.1, 16.318], [3.559, 6.418, 17.424], [7.781, 6.727, 16.115], [8.565, 2.363, 17.582], [8.105, 10.999, 16.885], [9.015, 2.189, 20.419], [9.337, 6.923, 14.724], [10.07, 10.148, 22.692], [2.739, 5.121, 19.553], [1.793, 5.204, 17.837], [4.275, 4.124, 14.652], [4.732, 4.823, 16.487], [8.536, 9.126, 23.463], [8.823, 7.25, 20.926], [9.686, 6.177, 22.45], [6.203, 3.024, 21.463], [10.403, 2.044, 18.88], [3.227, 3.184, 21.814], [5.406, 6.464, 21.042], [1.649, 11.444, 19.321], [2.842, 6.09, 22.294], [3.491, 1.066, 23.056], [8.995, 10.081, 20.981], [6.898, 4.946, 21.308], [9.163, 10.251, 15.364], [3.815, 10.51, 20.556], [0.806, 4.652, 15.257], [10.769, 7.837, 22.936], [4.686, 10.004, 22.526], [5.841, 9.973, 18.984], [6.88, 3.32, 18.489], [5.143, 4.725, 23.371], [6.004, 1.085, 23.016], [8.531, 4.364, 22.355], [10.728, 3.898, 18.125], [6.287, 8.002, 19.209], [9.201, 8.524, 19.268], [6.04, 10.814, 17.102], [9.897, 2.869, 22.233], [5.461, 4.922, 18.536], [0.718, 1.42, 22.844], [3.102, 7.86, 19.972], [2.477, 2.815, 14.992], [7.34, 1.184, 21.39], [9.807, 3.658, 16.119], [10.068, 10.769, 17.746], [3.389, 8.418, 22.752], [2.2, 1.288, 21.323], [6.956, 1.284, 14.977], [1.806, 7.895, 21.545], [6.311, 9.838, 21.123], [0.882, 2.892, 20.692], [0.587, 6.191, 20.933], [1.348, 9.864, 21.659], [3.8, 1.51, 15.545], [5.453, 1.515, 15.921], [6.449, 1.559, 19.453], [2.246, 10.213, 12.749], [4.252, 9.001, 18.11], [3.728, 0.869, 12.551], [5.512, 7.915, 13.412], [7.85, 9.946, 18.593], [5.561, 6.035, 13.054], [0.91, 6.779, 16.961], [5.046, 3.135, 11.977], [3.712, 8.218, 16.183], [6.621, 8.863, 12.05], [5.388, 4.288, 13.248], [8.682, 7.634, 17.587], [9.014, 8.799, 13.955], [0.904, 6.72, 15.037], [4.631, 9.139, 14.807], [0.686, 10.558, 15.871], [7.787, 4.631, 19.656], [7.219, 8.201, 14.644], [2.844, 7.015, 14.877], [6.904, 3.676, 13.86], [1.572, 11.375, 14.238]]}, "run_times": ["melt and quench of 2 cells with the learned potential PET-MAD, 64 runs (167 atoms): 2,811 to 7,148 s each on 4 vCPUs (AMD EPYC, Intel Xeon).", "r²SCAN relaxation, 128 runs (167 atoms): 130 to 963 s each on 16 vCPUs (AMD EPYC, Intel Xeon).", "HSE06 single point, 4 runs (167 atoms): 444 to 1,041 s each on 16 vCPUs (AMD EPYC, Intel Xeon)."]}